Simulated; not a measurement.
{"formula": "MgS", "space_group": "Fm-3m", "property": "the elastic constants, and the bulk, shear and Young's moduli", "method": {"name": "small strains, starting from the crystal as relaxed in r²SCAN+D3", "program": "our DFT code", "run_in": "r²SCAN+D3", "as_run": ["Our DFT code strained the relaxed crystal, in r²SCAN+D3."], "in_general": "The cell is strained slightly along each independent direction, its atoms are relaxed, and the elastic constants are read from the stresses, in the ground state's own method and magnetic order. The moduli are Hill's means for a dense polycrystal at 0 K. They say how a perfect crystal gives at first, and nothing of when it yields or breaks. Our DFT code, VASP or ABINIT gives the forces and stresses, and our own scripts fit the constants to them. Outside our DFT code they also relax the atoms, and they correct VASP's stress for its cutoff."}, "notes": ["Our DFT code strained the relaxed crystal, in r²SCAN+D3."], "values": {"bulk_modulus_in_GPa": 83, "shear_modulus_in_GPa": 61, "Young's_modulus_in_GPa": 146}, "structure": {"cell": {"a": 5.17}, "sites": [["Mg", "4a", 0, 0, 0], ["S", "4b", 0.5, 0.5, 0.5]], "relaxed_in": "r²SCAN+D3", "starting_structure": "a measured one from the Crystallography Open Database"}, "notes_on_the_results": {"notes": ["Elastic constants in GPa (atoms relaxed under strains of about 1%): C₁₁ = 162, C₁₂ = 43.2, C₄₄ = 61.5.", "A polycrystal, by Hill's mean: bulk modulus 83.0 GPa, shear modulus 60.7 GPa, Young's modulus 146 GPa, Poisson's ratio 0.21."]}, "run_times": {"this_calculation": ["Our DFT code, r²SCAN+D3 relaxation in a fixed cell for the elastic constants, 2 runs (2 atoms, 8×8×8 k-mesh, 1 step): 3 to 4 s each on 4 vCPUs (AMD EPYC)."]}}